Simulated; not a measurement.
{"reaction": "La(mmp)3 → La(mmp)2 + mmp", "what": "Loss of mmp from tris(1-methoxy-2-methyl-2-propoxo)lanthanum as a radical, in the gas", "ligands": {"mmp": "1-methoxy-2-methyl-2-propoxo"}, "about": "Each species is calculated as one uncharged molecule in vacuum, in its lowest form found, whatever its form in a real solid, liquid or vapour. Molecules are chosen to fill series, and some have never been made.", "series": ["Loss of mmp from M(mmp)3 as a radical, in the gas", "Loss of X from LaX3 as a radical, in the gas"], "method": {"program": "The DFT code, in Gaussian basis sets, with all electrons and scalar relativity (X2C).", "structures": "Shapes, conformers and spins were searched with the learned potential OrbMol-v2. The lowest few of each spin were then relaxed in PBE0-D3(BJ), which also gave the harmonic vibrations. That used x2c-TZVPPall on C and H, and the energies' basis on other atoms.", "energies": "Single points on those structures, each with a search for lower electronic states, in x2c-TZVPPall (quadruple zeta from K on) with added diffuse functions, and with no counterpoise correction. Open shells are unrestricted, and so is a singlet where that lowers it. Each species has the spin that is lowest in ωB97M-V, which is the main method. ωB97M(2) is a double hybrid. Its second-order term can fail badly for a partly filled d shell, above all in the first row.", "thermal_terms": "An ideal gas at 1 bar, of rigid rotors with PBE0-D3(BJ)'s unscaled harmonic vibrations. The entropy of modes under about 100 cm⁻¹ is damped by Grimme's formula. Only one conformer counts, so entropies and free energies of floppy molecules are rough. All the methods share these terms, and the spin–orbit shift.", "charges_and_bond_orders": "Intrinsic charges and spin populations come from the DFT code's own form of intrinsic atomic orbitals, and bond orders are Wiberg–Mayer indices in similar orbitals.", "spin_orbit_coupling": "Its shift is that of self-consistent two-component PBE0, in a triple-zeta basis with spin–orbit core potentials on heavy atoms. A light degenerate radical has its first-order lowering instead, and a free F, Cl or Br atom has its hydride's shift plus that lowering (an atom's from the DFT code's built-in PBE atom)."}, "check_against_measurements": "This reaction counts as unchecked, as the check had too few cases like it. On 30 measured transition metals' bond enthalpies (nearly all to F, Cl or methyl, and none of them to Zr or Hf), ωB97M-V is off by a mean of 18 kJ/mol (4.8%), and passes the marks that were set beforehand.", "check_of_the_search": "Of 139 random reactions that were searched again, with 2.5 times the effort and other random starts, 0 of 263 species and 2 of 32 saddles came out over 4 kJ/mol lower. The largest fall in a barrier was 41 kJ/mol (13%). The reaction enthalpies moved by a mean of 0.1 kJ/mol (0.04%). That leaves out 1 whose repeat hadn't ended.", "doubts": ["Some of these results are doubtful; see the notes after them."], "products_less_reactants": {"enthalpy_at_298_K_kJ_per_mol": {"ωB97M-V": 535.5, "PBE0-D3(BJ)": 496.1, "r²SCAN-D4": 488.9, "ωB97M(2)": 524.3}, "agreement": "The 4 values agree on its sign. They span 47 kJ/mol, or 9% of ωB97M-V's.", "its_parts_kJ_per_mol": {"ωB97M-V electronic energy": 542.8, "spin–orbit shift": -0.3, "PBE0-D3(BJ) zero-point energy": -6.1, "heating to 298 K": -0.9}, "PBE0-D3(BJ)_entropy_at_298_K_J_per_mol_K": 209, "ωB97M-V_Gibbs_energy_at_1_bar_kJ_per_mol": {"298 K": 473, "500 K": 428, "700 K": 384}, "D3(BJ)_dispersion's_part_of_PBE0's_value_kJ_per_mol": 26.1}, "the_broken_bond_in_PBE0-D3(BJ)": {"ligand": "mmp", "binds": "by 2 of its 2 possible donor atoms", "distances_Å": {"La–O": [2.227, 2.716]}, "sum_of_those_bonds'_orders": 0.99, "ligand's_intrinsic_charge_e": -0.41, "ligand's_Bader_charge_e": -0.74, "electronic_energy_to_part_the_unrelaxed_fragments_kJ_per_mol": 535, "their_relaxation_afterwards_kJ_per_mol": {"the rest": -12, "the ligand": -21}}, "ceilings_on_the_rate": {"method": "A rough ceiling, as no path was searched: the equilibrium constant, times the rate at which the two products would rejoin if every collision of hard spheres 5 Å across did so, and at most kT/h. A barrier to rejoining, a change of spin or the need to line up makes the real rate lower, perhaps by powers of ten. It's the forward rate alone, in the high-pressure limit, so a small molecule at a reactor's pressure can be far slower, and a surface far faster. The rates aren't checked against measurements, and an error of 10 kJ/mol changes one 8-fold at 300 °C. The methods share their entropies, whose error can be tenfold too, and isn't in the spread.", "200 °C": {"log10_of_the_rate_per_s": {"ωB97M-V": -38.3, "PBE0-D3(BJ)": -34.0, "r²SCAN-D4": -33.2, "ωB97M(2)": -37.1}, "spread_across_methods_in_powers_of_ten": 5.1, "in_ωB97M-V": {"set_by": "the products' parting", "ΔH_kJ_per_mol": 533, "log10_of_the_prefactor_of_exp(−ΔH/RT)_per_s": 20.6}}, "300 °C": {"log10_of_the_rate_per_s": {"ωB97M-V": -27.9, "PBE0-D3(BJ)": -24.4, "r²SCAN-D4": -23.7, "ωB97M(2)": -26.9}, "spread_across_methods_in_powers_of_ten": 4.2, "in_ωB97M-V": {"set_by": "the products' parting", "ΔH_kJ_per_mol": 532, "log10_of_the_prefactor_of_exp(−ΔH/RT)_per_s": 20.5}}, "400 °C": {"log10_of_the_rate_per_s": {"ωB97M-V": -20.7, "PBE0-D3(BJ)": -17.6, "r²SCAN-D4": -17.1, "ωB97M(2)": -19.8}, "spread_across_methods_in_powers_of_ten": 3.6, "in_ωB97M-V": {"set_by": "the products' parting", "ΔH_kJ_per_mol": 531, "log10_of_the_prefactor_of_exp(−ΔH/RT)_per_s": 20.5}}}, "species": [{"species": "La(mmp)3", "name": "tris(1-methoxy-2-methyl-2-propoxo)lanthanum", "formula": "C15H33LaO6", "spin": "singlet", "starts_relaxed": {"by the learned potential": 32, "by DFT, until clearly higher": 3}, "in_PBE0-D3(BJ)": {"bonds_to_the_centre": [{"ligand": "mmp", "count": 1, "binds": "by 2 of its 2 possible donor atoms", "distances_Å": {"La–O": [2.227, 2.716]}, "sum_of_those_bonds'_orders": 0.99, "ligand's_intrinsic_charge_e": -0.41}, {"ligand": "mmp", "count": 1, "binds": "by 2 of its 2 possible donor atoms", "distances_Å": {"La–O": [2.252, 2.66]}, "sum_of_those_bonds'_orders": 0.98, "ligand's_intrinsic_charge_e": -0.42}, {"ligand": "mmp", "count": 1, "binds": "by 2 of its 2 possible donor atoms", "distances_Å": {"La–O": [2.245, 2.648]}, "sum_of_those_bonds'_orders": 1.0, "ligand's_intrinsic_charge_e": -0.41}], "angles_degrees": {"O–La–O": [65, 66, 77, 81, 83, 103, 108, 114, 117, 119, 122, 135, 142, 143]}, "centre's_charge_e": {"intrinsic": 1.24, "Bader": 2.21}, "dipole_moment_D": 2.44, "highest_filled_level_eV": -6.21, "orbital_gap_eV": 5.87, "zero_point_energy_kJ_per_mol": 1245.9, "entropy_at_298_K_J_per_mol_K": 791, "strongest_harmonic_infrared_bands_[cm⁻¹,km/mol]": [[579, 153], [1010, 576], [1144, 366], [1207, 290], [1254, 228]], "atoms_Å": "La 0.000 0.000 0.000; O 0.029 -0.591 2.147; C 1.018 -0.403 3.099; C 0.978 -1.517 4.141; C 0.835 0.954 3.781; C 2.377 -0.461 2.400; O 2.359 0.419 1.280; C 3.561 0.369 0.541; H 0.016 -1.489 4.655; H 1.071 -2.489 3.652; H 1.772 -1.417 4.886; H 0.909 1.761 3.050; H 1.580 1.125 4.563; H -0.158 0.994 4.230; H 3.198 -0.174 3.070; H 2.558 -1.483 2.041; H 3.731 -0.635 0.143; H 3.466 1.057 -0.298; H 4.408 0.670 1.167; O -1.799 1.099 -0.792; C -2.159 2.403 -0.498; C -3.188 2.916 -1.501; C -2.727 2.494 0.921; C -0.910 3.280 -0.609; O 0.148 2.653 0.112; C 1.271 3.486 0.288; H -4.094 2.314 -1.420; H -2.801 2.811 -2.516; H -3.452 3.962 -1.328; H -3.059 3.506 1.168; H -3.580 1.819 1.006; H -1.981 2.188 1.659; H -1.078 4.282 -0.197; H -0.612 3.376 -1.661; H 0.997 4.390 0.840; H 1.700 3.777 -0.677; H 2.008 2.925 0.862; O 1.377 -0.920 -1.515; C 1.131 -1.996 -2.354; C 1.833 -1.803 -3.694; C 1.609 -3.292 -1.697; C -0.375 -2.070 -2.616; O -1.057 -2.007 -1.366; C -2.462 -2.074 -1.507; H 1.623 -2.617 -4.394; H 2.910 -1.760 -3.530; H 1.520 -0.859 -4.146; H 2.672 -3.203 -1.468; H 1.464 -4.160 -2.345; H 1.072 -3.465 -0.762; H -0.686 -1.215 -3.230; H -0.658 -2.995 -3.132; H -2.749 -3.002 -2.011; H -2.836 -1.211 -2.066; H -2.895 -2.060 -0.508"}}, {"species": "La(mmp)2", "name": "bis(1-methoxy-2-methyl-2-propoxo)lanthanum", "formula": "C10H22LaO4", "spin": "doublet", "⟨S²⟩_in_ωB97M-V": 0.75, "starts_relaxed": {"by the learned potential": 32, "by DFT, until clearly higher": 3}, "in_PBE0-D3(BJ)": {"bonds_to_the_centre": [{"ligand": "mmp", "count": 2, "binds": "by 2 of its 2 possible donor atoms", "distances_Å": {"La–O": [2.162, 2.615]}, "sum_of_those_bonds'_orders": 1.19, "ligand's_intrinsic_charge_e": -0.34}], "angles_degrees": {"O–La–O": [65, 101, 116, 155]}, "centre's_charge_e": {"intrinsic": 0.67, "Bader": 1.46}, "centre's_intrinsic_spin_population": 0.92, "dipole_moment_D": 3.32, "highest_filled_level_eV": -2.53, "orbital_gap_eV": 1.87, "zero_point_energy_kJ_per_mol": 831.2, "entropy_at_298_K_J_per_mol_K": 617, "strongest_harmonic_infrared_bands_[cm⁻¹,km/mol]": [[1002, 292], [1207, 213], [1469, 112], [3022, 198], [3123, 115]], "atoms_Å": "La 0.000 0.000 0.000; O -1.036 -0.700 1.763; C -0.597 -0.804 3.083; C 0.227 -2.079 3.253; C -1.783 -0.808 4.036; C 0.265 0.425 3.375; O 1.144 0.620 2.269; C 2.143 1.590 2.514; H 1.111 -2.055 2.614; H 0.549 -2.216 4.288; H -0.379 -2.938 2.962; H -1.464 -0.829 5.081; H -2.399 0.077 3.871; H -2.396 -1.690 3.846; H 0.859 0.297 4.287; H -0.366 1.314 3.484; H 1.695 2.558 2.757; H 2.737 1.692 1.606; H 2.788 1.269 3.336; O 1.452 -1.367 -0.836; C 1.265 -2.531 -1.581; C 2.511 -2.842 -2.397; C 0.936 -3.694 -0.647; C 0.100 -2.277 -2.539; O -0.944 -1.640 -1.805; C -2.160 -1.555 -2.522; H 2.370 -3.717 -3.036; H 3.344 -3.040 -1.722; H 2.774 -1.986 -3.021; H 0.010 -3.501 -0.102; H 1.741 -3.807 0.081; H 0.828 -4.633 -1.194; H 0.414 -1.613 -3.352; H -0.282 -3.210 -2.969; H -2.024 -1.000 -3.455; H -2.878 -1.026 -1.896; H -2.539 -2.557 -2.743"}}, {"species": "mmp", "name": "1-methoxy-2-methyl-2-propoxyl radical", "formula": "C5H11O2", "smiles": "COCC(C)(C)[O]", "spin": "doublet", "⟨S²⟩_in_ωB97M-V": 0.755}], "notes_on_the_results": {"doubts": ["Without the double hybrid the functionals' values of the reaction energy still span 47 kJ/mol, and no CCSD(T) decides between them."]}, "run_times": ["search over shapes, conformers and spins, with the learned potential OrbMol-v2, 3 runs (18 to 55 atoms): 52 to 416 s each on 4 vCPUs (AMD EPYC, Intel Xeon).", "PBE0-D3(BJ) relaxations and vibrations, in the DFT code (55 atoms): 2,343 s on 32 vCPUs (Intel Xeon).", "single points in four functionals, with PBE0's charges and bond orders, in the DFT code (55 atoms): 1,142 s on 32 vCPUs (Intel Xeon).", "PBE0-D3(BJ) relaxations and vibrations, in the DFT code (37 atoms): 3,670 s on 16 vCPUs (AMD EPYC).", "single points in four functionals, with PBE0's charges and bond orders, in the DFT code (37 atoms): 2,270 s on 16 vCPUs (AMD EPYC).", "PBE0-D3(BJ) relaxations and vibrations, in the DFT code (18 atoms): 111 s on 8 vCPUs (AMD EPYC).", "single points in four functionals, with PBE0's charges and bond orders, in the DFT code (18 atoms): 78 s on 8 vCPUs (AMD EPYC).", "PBE0 single points without and with spin–orbit coupling, in the DFT code, 2 runs (37 to 55 atoms): 81 to 291 s each on 16 vCPUs (AMD EPYC).", "PBE0 single points without and with spin–orbit coupling, in the DFT code (18 atoms): 130 s on 4 vCPUs (AMD EPYC).", "PBE0-D3(BJ) single points of the two unrelaxed fragments, in the DFT code (37 atoms): 66 s on 16 vCPUs (AMD EPYC)."]}